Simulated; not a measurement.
{"formula": "Hg3S2Cl2", "space_group": "I2_13", "property": "large polarons", "method": {"name": "r²SCAN+rVV10, by Fröhlich's model and Feynman's solution of it, from the band masses, the Born charges and the vibrations at Γ, with the response to a field in r²SCAN", "program": "dft", "known_error": "In our tests on six simple semiconductors and halides, the electrons' coupling lay within 20% of the value that follows from measurements in five (listed by Devreese, arXiv:cond-mat/0004497) and was half of it in CuCl (whose measured phonon we took from memory), and holes, edges of d or f bands and compounds of Pb, Bi or Po weren't tested."}, "notes": ["Spin–orbit coupling is left out. Where an edge is made of the levels of Hg, other than s levels, it can change that carrier's mass severalfold, and the other values change with the mass.", "Masses are in electron masses, at the polar phonons' energy from each band edge, and α is the Fröhlich coupling. The model leaves out short-range forces, which can trap a carrier whatever its α.", "Here k is in the reciprocal vectors of the cell that is given.", "The remaining notes are on the crystal's structure and ground state.", "The gap in r²SCAN+rVV10 is typically 20 to 30% too narrow, by our tests."], "caution": "Some of these results are doubtful; see the notes after them.", "structure": {"cell": {"a": 8.941}, "sites": [["Hg", "12b", 0.3032, 0, 0.25], ["S", "8a", 0.2681, 0.2681, 0.2681], ["Cl", "8a", 0.0131, 0.0131, 0.0131]], "relaxed_in": "r²SCAN+rVV10", "starting_structure": "a measured one from the Crystallography Open Database"}, "values": {"electron_frohlich_coupling": 2.0, "electron_polaron_binding_meV": 40, "electron_polaron_mass_m_e": 0.52, "hole_frohlich_coupling": null, "hole_polaron_binding_meV": null, "hole_polaron_mass_m_e": null, "mean_longitudinal_polar_phonon_meV": 19}, "ground_state": {"method": "r²SCAN+rVV10", "program": "dft", "energy_above_hull_meV_per_atom": 0, "magnetic_order": "none"}, "notes_on_the_results": {"notes": ["ε∞ is 4.93 and ε₀ is 12.6, and 1/ε∞ − 1/ε₀, as a mean over directions, is 0.124. The longitudinal polar modes that screen most lie between 10 and 40 meV. One mean stands for them only roughly.", "Electrons, at Γ: the conductivity mass is 0.35, and α uses ⟨√m⟩² = 0.35. Summed over the polar modes, α is 2.00, and with a mean phonon of 19 meV the length √(ħ/2mω) is 23.7 Å. The polaron is bound by 39.8 meV, and its mass is 0.52.", "Holes, at a point near k = (0.11, 0, 0): the conductivity mass is 2.3, and α uses ⟨√m⟩² = 4.0, over 2 bands. Summed over the polar modes, α is 6.73, and with a mean phonon of 19 meV the length √(ħ/2mω) is 7.0 Å. The polaron is bound by 149 meV, and its mass is 120. With the band's anisotropy, the coupling is taken to add to the polaron's mass as α = 8.69 would in a round band. The bands' mixing, which is left out, would make the polaron heavier. By direction and band, the masses run from about 0.76 to 14 or more, so one mass stands for them only roughly. The polaron's binding and mass are unsure, since so strongly coupled a carrier may well trap itself and hop, which a large polaron's model doesn't describe. None of these numbers for the holes counts as a value, since in r²SCAN+rVV10 another valley at a point near k = (0.43, 0.33, 0), or a flat stretch of the band, lies within 0.05 eV of their edge, and the model leaves that out.", "The stiffness against its softest strain is too small, or too uncertain, to tell whether the structure is mechanically stable.", "The remaining notes are on the crystal's structure and ground state.", "Only estimates put some other structures of this formula higher, so one may still be lower. They rest on stored DFT results in the DFT code's r²SCAN, shifted by a fit to the scale of the DFT code's r²SCAN+rVV10. Only the shift depends on structures that a learned potential relaxed."]}, "run_times": {"this_property": ["r²SCAN+rVV10 finite-difference Γ-point phonons with their ground state (14 atoms, 4×4×4 k-mesh): 62 s on 16 vCPUs (AMD EPYC).", "r²SCAN DFPT permittivity and Born charges with their ground state (14 atoms, 4×4×4 k-mesh, further k-points of its own for the field's response): 19 s on 16 vCPUs (AMD EPYC).", "r²SCAN+rVV10 single point with band energies, 2 runs (14 atoms, 3×3×3 k-mesh): 13 s (bands at 56 k-points) and 23 s (bands at 99 k-points) on 16 vCPUs (AMD EPYC).", "r²SCAN+rVV10 single point with band energies, 3 runs (14 atoms, 3×3×3 k-mesh): from 8 s (bands at 1 k-point) to 19 s (bands at 19 k-points) on 4 vCPUs (AMD EPYC), summing to 41 s.", "Together these used 34 vCPU-minutes."]}}